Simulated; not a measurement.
{"formula": "Li2Mg3Au2Cd", "space_group": "P-4m2", "property": "Bader charges", "method": {"name": "r²SCAN, with Bader's analysis of the density", "program": "our DFT code", "known_error": "In our tests on over 100 crystals, our DFT code's and VASP's mean charges of an element differed by 0.01 e in the median, and by about 0.3 e at most, in perchlorates, where our DFT code's match a calculation with all the electrons."}, "notes": ["A Bader charge is not an oxidation state: in a salt it's usually smaller, and in an alloy it also counts how the atoms share the space.", "Our own script averages the atoms' charges, and gives any maximum of the density on a bond between two like atoms of a non-metal or metalloid to those atoms.", "Electrons between the atoms, as in an electride, count as an atom's unless the density has a maximum there.", "The values leave out spin–orbit coupling."], "structure": {"cell": {"a": 4.621, "c": 6.55}, "sites": [["Li", "2g", 0, 0.5, 0.2551], ["Mg", "1a", 0, 0, 0], ["Mg", "1b", 0.5, 0.5, 0], ["Mg", "1c", 0.5, 0.5, 0.5], ["Au", "2g", 0, 0.5, 0.7597], ["Cd", "1d", 0, 0, 0.5]], "relaxed_in": "r²SCAN", "starting_structure": "a calculated one from the Open Quantum Materials Database"}, "values": {"mean_charges_e": {"Li": 0.84, "Mg": 1.48, "Au": -2.9, "Cd": -0.34}, "mean_basin_volumes_Å3": {"Li": 3.8, "Mg": 7.2, "Au": 43.0, "Cd": 24.7}}, "ground_state": {"method": "r²SCAN", "program": "our DFT code", "energy_above_hull_meV_per_atom": 0, "magnetic_order": "none"}, "run_times": {"this_property": ["Our DFT code, r²SCAN single point with Bader charges (8 atoms, 640 k-points): 30 s on 4 vCPUs (Intel Xeon)."]}}